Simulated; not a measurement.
{"formula": "BN", "space_group": "P6_3/mmc", "property": "point defect", "of": {"defect": "Ag on B's site"}, "method": {"name": "HSE06 supercell at one k-point, with the atoms relaxed from where r²SCAN+rVV10 left them after a search in PBEsol, and corrected for its size", "program": "VASP 6.6.1, with our DFT code for the band gap and the permittivities, and pydefect 0.10.1 for the correction", "known_error": "Twelve levels of V to Ni in five semiconductors, none an oxide or halide, lay 0.2 eV too near the valence band on average and up to 0.75; those tests had no relaxation in the hybrid and no 4d or 5d guest. This method failed a later check on impurities of many sorts, though it would have passed without the cases in Ge. It missed 11 of 52 measured levels, and we allowed at most a fifth. With each missed one put at a band edge, it was off by 17% of the gap on average, and a guess of mid-gap by 24%. That leaves out 54 more, which it hadn't settled or hadn't been run for. Of the 33 in hosts other than Ge it missed 2, and was off by 9%, against that guess's 24%."}, "notes": ["Charges from +2 to −4 were calculated, in a supercell of 96 atoms whose images lie 9.9 Å apart. There, at one mean-value k-point, away from Γ, VASP relaxed 24 defect structures with PBEsol, and then, with r²SCAN+rVV10, the best at each charge that the defect held. A relaxation stops, often at its first step in the second functional, once it is predicted to gain under 4 meV more in the first or 8 meV in the second, and that gain is counted. One that runs out of steps may have up to 50 meV left. The size correction (after Kumagai and Oba) uses a static permittivity of 3.2 to 6.3 by axis.", "Each charge's spin was chosen at a k-point that splits degenerate levels, and in PBEsol unless another came close there, so a higher one may be the true one. Only the nearest neighbours are listed, so longer bonds may be left out.", "The remaining notes are on the crystal's structure and ground state.", "The gap in r²SCAN+rVV10 is typically 20 to 30% too narrow, by our tests."], "caution": "Some of these results are doubtful; see the notes after them.", "values": {"stable_charges": null, "transition_levels": null}, "structure": {"cell": {"a": 2.501, "c": 6.526}, "sites": [["B", "2c", "1/3", "2/3", 0.25], ["N", "2d", "1/3", "2/3", 0.75]], "relaxed_in": "r²SCAN+rVV10", "starting_structure": "a measured one from the Crystallography Open Database"}, "ground_state": {"method": "r²SCAN+rVV10", "program": "our DFT code", "energy_above_hull_meV_per_atom": 0, "magnetic_order": "none"}, "notes_on_the_results": {"notes": ["The defect's levels aren't settled, since at a charge of −4 the whole cell rearranged. Started from the same rearrangement, the perfect supercell gains nothing that matters in PBEsol, so the rearrangement is the defect's own, and reaches too far for this cell. The study goes on without counting those runs of the defect, so none of the numbers below is settled. That leaves no calculated state at a charge of −4, though one there may be stable. It may lie far lower, so any formation energy below may be far too high, and any charge beyond those that were calculated is a guess.", "VASP then relaxed the perfect cell and nine of the defect's structures in HSE06, on the same lattice but without dispersion forces. The perfect cell's atoms hardly moved. The valence-band top is the perfect cell's highest level, moved by r²SCAN's step from its k-point to the true top, and the gap of 5.5 eV is HSE06's by our DFT code.", "As the Fermi level rises through the gap, the defect's charge goes from +1 to 0, then −1, then −2. (+1/0) lies 0.36 eV above the valence-band top and 5.16 eV below the conduction-band bottom. (0/−1) lies 2.87 eV above the valence-band top and 2.65 eV below the conduction-band bottom. (−1/−2) lies 3.99 eV above the valence-band top and 1.53 eV below the conduction-band bottom.", "Counting from the valence-band top, the study from r²SCAN+rVV10's energies, in the same gap, has (+1/0) at 0.61 eV; (0/−1) unsettled at 2.62 eV; (−1/−2) at 4.41 eV. That study's energy at a charge of −1 isn't plain r²SCAN's, whose self-interaction tends to spread a carrier. The trapped hole's energy is taken from its orbital, as calculated in the same structure without that carrier.", "At a charge of −2, it has 4 N at 2.19 to 2.26 Å and 2 B at 2.55 to 2.64 Å, where B had 3 N at 1.44 Å, and lies 1.1 Å off the site. At a charge of −1, with one unpaired electron and 63% of the atoms' spin on one N and one Ag, it has 4 N at 2.11 to 2.27 Å and 1 B at 2.55 Å, where B had 3 N at 1.44 Å, and lies 1.2 Å off the site. At a charge of 0, with two unpaired electrons and 86% of the atoms' spin on three N and one Ag, it has 4 N at 2.09 to 2.27 Å, where B had 3 N at 1.44 Å, and lies 1.2 Å off the site. At a charge of +1, with one unpaired electron and 66% of the atoms' spin on two N, it has 4 N at 1.96 to 2.22 Å, where B had 3 N at 1.44 Å, and lies 1.3 Å off the site.", "The defect's own relaxation in HSE06 gained 0.04 eV at +2, 0.04 eV at +1, 0.03 eV at 0, 0.02 eV at −1, 0.03 eV at −2 and 0.03 eV at −3. With self-interaction taken out, the study in r²SCAN traps a hole 4.41 eV from the valence-band top, at a charge of −1. Methods can differ by half an eV or more on such a carrier, even on one structure.", "At a charge of −1 the defect can capture a hole from the valence-band top, which frees 2.87 eV. Its luminescence isn't settled, since its levels aren't, so these numbers are only for information. The atoms then move, by 1.8 amu^½ Å in mass-weighted distance, and give 0.38 eV to phonons, so the emission peaks at 2.49 eV. Of that relaxation, 0.13 eV is the correction for the cell's size, mostly for the ions' polarisation beyond it. The motion and its forces are only those within the cell. By the forces that set off that motion, the phonons' mean energy is 134 meV, and so the Huang–Rhys factor is 2.8. That makes the band 0.53 eV wide at half its height in the cold, and 0.53 eV at 300 K. The two states' parabolas cross 4.1 eV up, which is the classical barrier to capture without light. Any error in HSE06's gap passes into these energies.", "At a charge of −4 at least one starting structure didn't settle, or rearranged the whole cell, and is left out. Where Ag has a partly filled d or f shell, its levels are less sure, since its starting structures and spins come from semilocal functionals, and a hybrid too can misplace such a shell. At a charge of +2 a state with two unpaired electrons lay lowest in PBEsol, but had some of its charge in a band. So the one that was kept, with no unpaired electrons, may be an excited state, and that charge more stable than it seems.", "These further numbers aren't settled. A state at a charge of −4 isn't counted, since the whole cell rearranged before the hybrid's own relaxation. Another state at a charge of +2 isn't counted, since a carrier is held only weakly or loosely, and a distortion that wasn't calculated might trap it. If they are counted, then by HSE06's own states, at +2, +1, 0, −1, −2, −3 and −4, the uncounted state at a charge of −4 misses being stable by 2.80 eV, and the uncounted state at a charge of +2 misses being stable by 0.63 eV. The energy of so spread a hole depends on the cell. At its one k-point, the perfect crystal's highest filled level lies 0.04 eV below the valence-band top, and the hole gains up to 0.15 eV by exchange with itself.", "No functional gave this defect settled charges or levels, so there are none to compare.", "Across a series of dopants on B's site in this crystal, r²SCAN+rVV10, HSE06 and DD-RSH-CAM mostly agree on the trend of the levels that all three give as values. Among 12 dopants, 66 pairs of those levels have the same charges and lie at least 5% of the gap apart in some functional, and all three put 54 of these pairs in the same order. That leaves out any level that one of them doesn't settle, on which they may agree less. On whether a dopant can turn positive, negative, both or neither anywhere in the gap, they agree for 9 of the 9 whose stable charges all three give."]}, "run_times": {"this_property": ["Our DFT code, r²SCAN single point, 2 runs (4 atoms): 3 s (324 k-points) and 7 s (1,350 k-points) on 4 vCPUs.", "Our DFT code, r²SCAN single point with band energies, 4 runs (4 atoms): from 2 s (720 k-points, bands at 4 k-points) to 4 s (324 k-points, bands at 140 k-points) on 4 vCPUs, summing to 12 s.", "Our DFT code, HSE06 single point with band energies (4 atoms, 192 k-points, bands at 6 k-points): 12 s on 16 vCPUs (AMD EPYC).", "Our DFT code, r²SCAN DFPT Γ-point phonons, permittivity and Born charges with their ground state (4 atoms, 324 k-points, further k-points of its own for the field's response): 8 s on 4 vCPUs (Intel Xeon 6975P-C).", "pydefect, finite-size charge corrections, 41 runs: 2 to 9 s each on 4 vCPUs, summing to 2.3 min.", "Its runs, timed or not, include those on the perfect crystal, and the semilocal search for the defect's structures."]}}